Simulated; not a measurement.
{"formula": "Ti2Cu3Ga3", "space_group": "Pmmm", "property": "relaxed structure and formation energy", "method": {"name": "r²SCAN", "program": "dft", "known_error": "On alloys and other crystals with few anions or none in our tests, it missed measured formation enthalpies by 0.05 eV per atom and volumes by 1.5% on average. Its competing phases and elements may have used any of our builds. Put on one zero, their energies agreed within 0.13 meV per atom in nine of ten, but about one magnetic run in fifty ended in another state."}, "notes": ["A learned potential took the relaxation's first steps, and DFT finished it. No distortion of lower symmetry was looked for, except any that an order of spins or orbitals brings, so the crystal may be unstable against one.", "The hull is built from a list of measured and predicted phases of these elements, in the same method. Most of those were relaxed by a learned potential and then loosely by DFT, which in a few left the potential's cell as it was.", "In our tests the cohesive energies of 22 transition metals missed by 0.4 eV per atom on average, and a compound carries its elements' errors in proportion.", "The states at the Fermi level are averaged over about 0.1 eV.", "A label such as Cu1 counts that element's sites, in the structure's order.", "The formation energy is relative to ω-Ti (lower in r²SCAN than its usual form), fcc Cu and α-Ga.", "Our list of phases has no other structure of this formula, so none was compared."], "values": {"formation_energy_eV_per_atom": -0.279, "energy_above_hull_meV_per_atom": 63, "cohesive_energy_eV_per_atom": 3.98, "band_gap_eV": 0.0, "states_at_fermi_level_per_eV_per_atom": 0.6, "unenhanced_sommerfeld_coefficient_mJ_per_K2_per_mol_of_atoms": 1.42, "density_g_per_cm3": 7.36, "volume_Å3_per_atom": 13.98, "magnetic_order": "none", "list_of_orders": [{"order": "spins opposed in all of the Ti–Ti pairs at 3.65 Å (0.2 μB on Ti)", "energy_meV_per_magnetic_atom": -1.0}, {"order": "no moments", "energy_meV_per_magnetic_atom": 0}], "dimensions_of_bonding": 3, "is_polar": false, "nearest_neighbours_Å": {"Cu–Cu": 2.62, "Cu–Ga": 2.63, "Ti–Ga": 2.66}, "neighbours": {"Ti": "6 Ga (2 at 2.66 and 4 at 2.68 Å) and 6 Cu (2 at 2.70 and 4 at 2.76 Å) [cuboctahedron]", "Cu1": "4 Cu at 2.62 Å, 4 Ti at 2.70 Å and 4 Ga at 2.76 Å [cuboctahedron]", "Cu2": "2 Cu at 2.62 Å, 6 Ga (2 at 2.63, 2 at 2.73 and 2 at 2.75 Å) and 4 Ti at 2.76 Å [cuboctahedron]", "Ga1": "8 Cu (4 at 2.63 and 4 at 2.76 Å) and 4 Ti at 2.68 Å [cuboctahedron]", "Ga2": "4 Ti at 2.66 Å, 4 Cu at 2.75 Å and 4 Ga at 2.76 Å [cuboctahedron]", "Ga3": "4 Ti at 2.68 Å, 4 Cu at 2.73 Å and 4 Ga at 2.76 Å [cuboctahedron]"}, "shortest_distances_of_other_pairs_Å": {"Ti–Ti": 3.65}, "lowest_mixture_of_other_formulas": [{"formula": "TiCuGa2", "space_group": "P4/mmm", "share_of_atoms": 0.5, "formation_energy_eV_per_atom": -0.4, "structure_is_from": "OQMD"}, {"formula": "TiCuGa", "space_group": "P6_3/mmc", "share_of_atoms": 0.375, "formation_energy_eV_per_atom": -0.379, "structure_is_by_analogy": true}, {"formula": "Cu", "share_of_atoms": 0.125}], "energy_above_that_mixture_meV_per_atom": 63}, "structure": {"cell": {"a": 3.878, "b": 3.922, "c": 7.354}, "sites": [["Ti", "2q", 0, 0, 0.2517], ["Cu", "1e", 0, 0.5, 0], ["Cu", "2t", 0.5, 0.5, 0.2387], ["Ga", "1b", 0.5, 0, 0], ["Ga", "1d", 0.5, 0, 0.5], ["Ga", "1g", 0, 0.5, 0.5]], "relaxed_in": "r²SCAN", "before_relaxation": {"source": "a calculated one from the Alexandria database", "space_group": "Pmmm", "cell": {"a": 3.965, "b": 4.007, "c": 7.26}, "sites": [["Ti", "2q", 0, 0, 0.2518], ["Cu", "1e", 0, 0.5, 0], ["Cu", "2t", 0.5, 0.5, 0.2365], ["Ga", "1b", 0.5, 0, 0], ["Ga", "1d", 0.5, 0, 0.5], ["Ga", "1g", 0, 0.5, 0.5]]}}, "notes_on_the_results": {"notes": ["This is the lowest state found from 18 collinear starts. The list's distances and energies, per Ti, are from rougher runs with fewer k-points, on the structure relaxed from parallel spins. With the two compared states relaxed and with the full k-points, none of them keeps its moments."]}, "run_times": {"relaxation_and_ground_state": ["The learned potential PET-MAD, first guess at the structure, which DFT may not use (8 atoms): 11 s on 4 vCPUs (AMD EPYC).", "r²SCAN single point, 11 runs (8 atoms): from 8 s (294 k-points, light settings) to 29 s (294 k-points, spin-polarised, light settings) on 4 vCPUs (AMD EPYC), summing to 2.8 min.", "r²SCAN single point, 16 runs (16 atoms, spin-polarised): from 8 s (147 k-points, light settings) to 59 s (400 k-points) on 16 vCPUs, summing to 4.5 min.", "r²SCAN relaxation, 3 runs: from 9 s (8 atoms, 392 k-points, 5 steps) to 20 s (16 atoms, 400 k-points, 4 steps) on 16 vCPUs (AMD EPYC), summing to 40 s.", "r²SCAN single point with band energies (8 atoms, 392 k-points, bands at 304 k-points): 8 s on 16 vCPUs (AMD EPYC).", "Together these used 97 vCPU-minutes."]}}